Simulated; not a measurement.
{"formula": "Cd2CoF6", "space_group": "P4_2/mnm", "property": "magnetic ordering temperature, exchange couplings and magnons", "method": {"name": "r²SCAN+U (U = 2.3 eV on Co) fit to collinear orders' energies, with a classical Monte Carlo", "program": "The DFT code and UppASD 6.0.2", "known_error": "On oxides and fluorides with a U it was mostly too low, and came within a quarter of the measured ordering temperature for 7 of 9 in our first test but only 1 of 11 in a second, where it gave 0.1 to 2 times the measured one, and it was far too high for a ferromagnetic iodide."}, "notes": ["These values belong to the calculated collinear order, which may well not be the real one, and another order would have others.", "The couplings are from the energies of collinear orders, with the relaxed crystal held. 10 runs were made, in cells of up to 36 atoms. The k-meshes have 24 to 75 points.", "The model leaves out anisotropy, which can hold a collinear order against a small gain.", "The Curie–Weiss temperature is much rougher than an ordering temperature, and can have the wrong sign where couplings compete.", "A coupling's neighbours are the number of such pairs that an atom of its first site has, on average.", "With the same couplings, quantum spins S would have mean-field and Curie–Weiss temperatures (S + 1)/S times as large as these classical ones.", "With a U the couplings and magnons may still be too strong. Classical spins order too low, which can hide that in the temperature.", "The remaining notes are on the crystal's structure and ground state.", "In our tests on five chlorides and bromides, the gap in r²SCAN with a U was up to 1.5 eV too narrow. We have tested no fluoride, whose gap may be several eV too narrow.", "r²SCAN+U can choose the wrong magnetic order, or give one to a crystal that really has none."], "caution": "Some of these results are doubtful; see the notes after them.", "values": {"neel_temperature_K": null, "mean_field_temperature_K": null, "curie_weiss_temperature_K": -1.3, "model_keeps_the_order": false, "magnon_bandwidth_meV": null, "mean_spins_with_what_they_induce_μB": {"Co": 3.0}, "chief_couplings": [{"pair": "Co–Co", "distance_Å": 4.97, "neighbours": 4, "spins": "half opposed", "J_meV": -0.07}, {"pair": "Co–Co", "distance_Å": 6.19, "neighbours": 8, "spins": "half opposed", "J_meV": 0.03}, {"pair": "Co–Co", "distance_Å": 7.02, "neighbours": 2, "spins": "opposed", "J_meV": -0.14}]}, "structure": {"cell": {"a": 4.967, "c": 10.204}, "sites": [["Cd", "4e", 0, 0, 0.3341], ["Co", "2a", 0, 0, 0], ["F", "4f", 0.2896, 0.2896, 0], ["F", "8j", 0.3134, 0.3134, 0.3442]], "relaxed_in": "r²SCAN+U (U = 2.3 eV on Co)", "starting_structure": "a calculated one from the Alexandria database"}, "ground_state": {"method": "r²SCAN+U", "program": "dft", "energy_above_hull_meV_per_atom": 38, "magnetic_order": "antiferromagnetic", "kind_of_order_is_decided_in_this_method": false}, "notes_on_the_results": {"notes": ["They are fitted to E = −Σ J e·e over pairs of unit vectors, so a positive J favours parallel spins. There are 3 couplings, out to 7.0 Å, which take in those of longer bonds. The fit has no separate term for one bond within that reach, at 7.02 Å, so its coupling is either missing or taken in by others. The fit misses the energies by 0.00 meV per spin, where those energies span 0.55 meV per spin.", "All of one atom's couplings add up to: Co +0.28 meV. In such a sum each counts as positive where it favours this order. In the model, parallel spins lie 0.31 meV per spin above this order, with the structure held.", "Cooled in UppASD, the model ends in a spiral or canted state, 0.02 meV per spin below this order. That gain is 14.7% of the cooled state's energy. In that state the Co–Co pairs at 4.97 Å that are parallel in this order have a mean cosine of −0.22, and the Co–Co pairs at 6.19 Å that are opposed in this order have a mean cosine of +0.10.", "In a classical Monte Carlo (UppASD) the cooled state orders at 0.41 K, against 1.3 K in mean field. Since that state isn't the collinear order that was calculated, neither of its temperatures is given as a value.", "The remaining notes are on the crystal's structure and ground state.", "The magnetic order is undecided, since the lowest states are too close to rank with confidence.", "The gap depends on the order: in r²SCAN+U and on the same k-points, another state, with a net moment of 3.0 μB per formula unit, has a gap that is 0.08 eV narrower."]}, "run_times": {"this_property": ["r²SCAN+U single point, 8 runs (36 atoms, spin-polarised): from 16 s to 54 s (both of those: 36 k-points) on 16 vCPUs (Intel Xeon), summing to 3.0 min.", "r²SCAN+U single point, 2 runs (18 atoms, 75 k-points, spin-polarised): 36 to 42 s each on 4 vCPUs (Intel Xeon).", "UppASD, classical Heisenberg Monte Carlo temperature scan with the model's ground state (4 spins and 28 couplings per cell, supercells of some thousands of spins): 35 s on 16 vCPUs (Intel Xeon).", "Together these used 63 vCPU-minutes."]}}